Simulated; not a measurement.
{"formula": "Mn2HfF8", "space_group": "C2/m", "property": "orbital make-up of the electronic states", "method": {"name": "r²SCAN+U (U = 1.7 eV on Mn), with Löwdin's projections of the states", "program": "our DFT code", "known_error": "In our tests on eleven compounds of Cr to Ni, VASP's U, which acts on other orbitals than our DFT code's, gave the d states 1 to 9 points more of the valence edge, in one made the lowest empty state another band's, and moved the d states' centre up by up to 0.4 eV and the anion's p down by up to 0.6 in the five where those were compared, while another choice of orbitals often changes a share by 10 to 60% of itself."}, "notes": ["Our DFT code projects the states on free atoms' orbitals, made orthogonal by Löwdin's method, and our own script averages over energy, so counts and shares are approximate.", "A shell's centre is the mean energy of the middle 80% of its filled states, over all its element's atoms, and its marks are the means around their 10% and 90% points. Its count includes its share of the bonds, so a formally empty shell has one too.", "What a shell has below the lowest energy that is counted, as in the 2s bands of N, O and F, is left out, so its count can be short.", "Energies are from the valence-band top, and states are counted down to −12 eV. A shell may have gaps between its marks, so its centre is a mean and needn't be a level. Weight in a distant band can pull a mark far out, and the centre too.", "The U lowers the filled states of the shell that it acts on and raises the empty ones, so these figures depend on its size.", "The shares of the highest filled and the lowest empty state are means over any states that are degenerate with them. Those within 0.3 eV can differ, since a flatter band nearby can outweigh that state.", "These states are calculated without spin–orbit coupling, which would split Hf 5d.", "The remaining notes are on the crystal's structure and ground state.", "In our tests on five chlorides and bromides, the gap in r²SCAN with a U was up to 1.5 eV too narrow. We have tested no fluoride, whose gap may be several eV too narrow.", "r²SCAN+U can choose the wrong magnetic order, or give one to a crystal that really has none."], "caution": "Some of these results are doubtful; see the notes after them.", "values": {"filled_shells": {"Mn 3d": {"electrons_per_atom": 5.1, "centre_eV": -1.58, "lower_mark_eV": -4.7, "upper_mark_eV": -0.2}, "Hf 5d": {"electrons_per_atom": 1.4, "centre_eV": -5.43, "lower_mark_eV": -6.4, "upper_mark_eV": -3.8}, "F 2p": {"electrons_per_atom": 5.6, "centre_eV": -4.18, "lower_mark_eV": -5.9, "upper_mark_eV": -2.7}}, "shares_within_0.3_eV_of_the_valence_band_top_percent": {"Mn 3d": 70, "F 2p": 27, "Hf 5d": 1, "the rest": 3}, "shares_within_0.3_eV_of_the_conduction_band_bottom_percent": {"Hf 5d": 14, "F 2p": 4, "Mn 3d": 3, "the rest": 80}, "shares_of_the_highest_filled_state_percent": {"Mn 3d": 68, "F 2p": 30, "the rest": 2}, "shares_of_the_lowest_empty_state_percent": {"Hf 5d": 8, "Mn 3d": 2, "F 2p": 2, "the rest": 88}}, "structure": {"cell": {"a": 9.346, "b": 7.128, "c": 4.425, "beta": 102}, "sites": [["Mn", "4i", 0.3639, 0, 0.6828], ["Hf", "2a", 0, 0, 0], ["F", "4i", 0.1466, 0, 0.7327], ["F", "4i", 0.406, 0, 0.2218], ["F", "8j", 0.1205, 0.2043, 0.2432]], "relaxed_in": "r²SCAN+U (U = 1.7 eV on Mn)", "starting_structure": "a calculated one from the Alexandria database"}, "ground_state": {"method": "r²SCAN+U", "program": "our DFT code", "energy_above_hull_meV_per_atom": 45, "magnetic_order": "antiferromagnetic"}, "notes_on_the_results": {"notes": ["The rest of the states lies in shells that aren't named, such as most elements' outer s, or in no orbital, as between the atoms. At the conduction-band bottom it is so large that the named shells are a poor description. Most metals' empty p shells aren't projected on, so their neighbours' counts and shares take in part of that weight."]}, "run_times": {"this_property": ["Our DFT code, r²SCAN+U single point with density of states (22 atoms, 5×5×5 k-mesh, 10×10×10 k-mesh for the density of states, spin-polarised): 87 s on 16 vCPUs (AMD EPYC)."]}}